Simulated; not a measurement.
{"formula": "CoSe", "space_group": "P6_3/mmc", "property": "magnetic moments under pressure", "method": {"name": "r²SCAN, from cells of slightly less and more volume with the shape and atoms relaxed, at 0 K", "program": "dft", "known_error": "In our tests of r²SCAN on three strongly magnetic metals, the net moment's fall with pressure was within 12% of the measured one in two of them, but three times too small in YFe₂, and in 29 crystals whose d ln m/d ln V was 1 or more, another meta-GGA found no magnetic order in half, and typically differed by a factor of two in the rest."}, "notes": ["The remaining notes are on the crystal's structure and ground state.", "A real form can lie above another if it is made at high pressure or temperature. DFT can also misrank two forms, as r²SCAN puts rutile above anatase, and hcp Co above bcc.", "A non-collinear magnetic order, of which none was calculated, may be lower.", "Without a U, r²SCAN can turn an insulating sulfide or selenide with moments into a metal, as r²SCAN did GaV₄S₈ in our tests, though most such metals had no gap in HSE06 either.", "r²SCAN can give a metal moments that are too large, or that the real one lacks, and can choose the wrong order."], "values": {"log_moment_slope_with_log_volume": 1.55, "hydrostatic_bulk_modulus_GPa": 97.9}, "structure": {"cell": {"a": 3.737, "c": 5.175}, "sites": [["Co", "2a", 0, 0, 0], ["Se", "2c", "1/3", "2/3", 0.25]], "relaxed_in": "r²SCAN", "starting_structure": "a calculated one from the Materials Project"}, "ground_state": {"method": "r²SCAN", "program": "dft", "energy_above_hull_meV_per_atom": 85, "magnetic_order": "ferromagnetic"}, "notes_on_the_results": {"notes": ["With 2% less and more volume (steps of 0.02 in ln V), and the shape and atoms relaxed, in the same magnetic order, the pressure changes by +2.06 and −1.86 GPa, which is a bulk modulus of 97.9 GPa. Each 1% of volume changes a by 0.36% and c by 0.27%.", "The integral of the spin density's size, which is 0.85 μB per atom, changes by −3.12% when squeezed and by +3.09% when stretched, so d ln m/d ln V is 1.55. The net moment changes by −0.045 and +0.048 μB per formula unit.", "The remaining notes are on the crystal's structure and ground state.", "The crystal lies 85 meV per atom above another structure of this formula, one built by analogy with a form of MnSe, in space group F-43m."]}, "run_times": {"this_property": ["r²SCAN relaxation in a fixed cell, 7 runs (4 atoms, 4,212 k-points, spin-polarised, 1 step): 7 to 24 s each on 16 vCPUs (AMD EPYC), summing to 1.7 min."]}}